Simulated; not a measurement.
{"formula": "Cr4Si2O7Br2", "space_group": "Pc", "property": "Bader charges", "method": {"name": "r²SCAN+U (U = 1 eV on Cr), with Bader's analysis of the density", "program": "our DFT code", "known_error": "In our tests on over 100 crystals, our DFT code's and VASP's mean charges of an element differed by 0.01 e in the median, and by about 0.3 e at most, in perchlorates, where our DFT code's match a calculation with all the electrons."}, "notes": ["Sites are numbered by element in the order of the structure's list, and are given only where an element's atoms differ by 0.05 e or more.", "A Bader charge is not an oxidation state: in a salt it's usually smaller, and in an alloy it also counts how the atoms share the space.", "Our own script averages the atoms' charges, and gives any maximum of the density on a bond between two like atoms of a non-metal or metalloid to those atoms.", "The remaining notes are on the crystal's structure and ground state.", "In our tests on oxides, the gap in r²SCAN with a U missed measured ones by 0.5 eV on average, and was about as often too wide as too narrow.", "r²SCAN+U can choose the wrong magnetic order, or give one to a crystal that really has none."], "caution": "The crystal's structure or ground state is in some doubt; see the notes after the results.", "structure": {"cell": {"a": 6.471, "b": 12.863, "c": 10.512, "beta": 91.93}, "sites": [["Cr", "2a", 0, 0.038, 0], ["Cr", "2a", 0.0053, 0.2853, 0.4972], ["Cr", "2a", 0.3202, 0.1008, 0.3206], ["Cr", "2a", 0.3397, 0.36, 0.3004], ["Cr", "2a", 0.3888, 0.1308, 0.8195], ["Cr", "2a", 0.401, 0.3714, 0.8031], ["Cr", "2a", 0.7312, 0.2281, 0.9949], ["Cr", "2a", 0.7379, 0.4572, 0.6036], ["Si", "2a", 0.2405, 0.2584, 0.0662], ["Si", "2a", 0.2481, 0.4959, 0.5455], ["Si", "2a", 0.5098, 0.0052, 0.5597], ["Si", "2a", 0.5094, 0.2439, 0.5538], ["O", "2a", 0.0339, 0.195, 0.0258], ["O", "2a", 0.0393, 0.4307, 0.5662], ["O", "2a", 0.2137, 0.3834, 0.0974], ["O", "2a", 0.3117, 0.0243, 0.9587], ["O", "2a", 0.3121, 0.2777, 0.461], ["O", "2a", 0.3214, 0.4975, 0.3989], ["O", "2a", 0.3371, 0.2205, 0.2029], ["O", "2a", 0.4102, 0.2521, 0.952], ["O", "2a", 0.4319, 0.4529, 0.6413], ["O", "2a", 0.4507, -0.0053, 0.2069], ["O", "2a", 0.4519, 0.2437, 0.7016], ["O", "2a", 0.5534, 0.1234, 0.512], ["O", "2a", 0.6984, 0.0714, 0.0261], ["O", "2a", 0.7079, 0.3143, 0.5257], ["Br", "2a", 0.7498, 0.3641, 0.2106], ["Br", "2a", 0.8296, 0.387, 0.8672], ["Br", "2a", 0.9297, 0.126, 0.3514], ["Br", "2a", 0.9935, 0.1219, 0.6949]], "relaxed_in": "r²SCAN+U (U = 1 eV on Cr)", "starting_structure": "a calculated one from the Materials Project"}, "values": {"mean_charges_e": {"Cr": 1.45, "Si": 3.32, "O": -1.58, "Br": -0.71}, "charges_of_unlike_sites_e": {"Cr1": 1.44, "Cr2": 1.43, "Cr3": 1.47, "Cr4": 1.46, "Cr5": 1.46, "Cr6": 1.47, "Cr7": 1.42, "Cr8": 1.44, "O1": -1.55, "O2": -1.55, "O3": -1.69, "O4": -1.56, "O5": -1.56, "O6": -1.57, "O7": -1.54, "O8": -1.57, "O9": -1.56, "O10": -1.56, "O11": -1.55, "O12": -1.7, "O13": -1.56, "O14": -1.55, "Br1": -0.7, "Br2": -0.71, "Br3": -0.66, "Br4": -0.75}, "mean_basin_volumes_Å3": {"Cr": 12.3, "Si": 2.8, "O": 14.3, "Br": 31.8}}, "ground_state": {"method": "r²SCAN+U", "program": "our DFT code", "energy_above_hull_meV_per_atom": 55, "magnetic_order": "antiferromagnetic"}, "notes_on_the_results": {"notes": ["The remaining notes are on the crystal's structure and ground state.", "The lowest calculated mixture of competing phases rests on the fitted energy of Cr, with which that metal's compounds are usually off by 0.1 eV for each of its atoms, and seldom by over 0.3. Alloys and other metal-rich compounds of Cr are left out in r²SCAN+U, and one of them might lower the mixture."]}, "run_times": {"this_property": ["Our DFT code, r²SCAN+U single point with Bader charges (60 atoms, 54 k-points, spin-polarised): 12 min on 16 vCPUs (Intel Xeon)."]}}